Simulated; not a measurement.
{"formula": "MnBr2", "space_group": "P-3m1", "property": "relaxed structure and ground state", "method": {"name": "r²SCAN", "program": "ABINIT 10.8.3", "in_general": "The crystal is relaxed with density functional theory in ABINIT, a plane-wave PAW code, using r²SCAN, a meta-GGA functional, with spin. DFT starts from a learned potential's guess (PET-MAD or PET-OMat) where that lies near the starting structure, and from the starting structure too where the guess goes far. A few collinear magnetic orders are tried wherever a moment survives, and the relaxation keeps the starting symmetry unless such an order lowers it. All this is at 0 K, for perfectly ordered crystals, without zero-point energy, spin–orbit coupling, a Hubbard U or long-range dispersion forces. ABINIT's PAW files are the JTH set, which was made with PBE."}, "caution": "Some of these results are doubtful; see the notes after them.", "values": {"volume_Å3_per_atom": 28.18, "density_g_per_cm3": 4.22, "formation_energy_eV_per_atom": -1.24, "band_gap_eV": 2.63, "least_direct_gap_eV": 3.66, "magnetic_order": "ferromagnetic", "net_spin_moment_μB_per_formula_unit": 5.0, "largest_atomic_spin_moment_μB": 4.52}, "structure": {"cell": {"a": 3.869, "c": 6.522}, "sites": [["Mn", "1a", 0, 0, 0], ["Br", "2d", "1/3", "2/3", 0.2313]], "relaxed_in": "r²SCAN", "starting_structure": "a calculated one from the Materials Project", "before_relaxation": {"space_group": "P-3m1", "cell": {"a": 3.871, "c": 6.483}, "sites": [["Mn", "1a", 0, 0, 0], ["Br", "2d", "1/3", "2/3", 0.2321]]}}, "notes_on_the_results": {"notes": ["Relaxed MnBr₂: space group P-3m1, 3 atoms in the primitive cell, 28.18 Å³ per atom, 4.22 g/cm³", "Neighbours: Mn has 6 Br at 2.70 Å [MnBr₆ octahedron]. Br has 3 Mn at 2.70 Å. The shortest Mn–Mn distance is 3.87 Å.", "The strongest bonds, judged by their lengths, form layers, and the shortest contact between those is Br–Br at 4.16 Å.", "DFT ends in this structure both from the starting structure and from a learned potential's guess.", "Formation energy: −1.240 eV per atom, from antiferromagnetic δ-Mn (space group Im-3m, lower in r²SCAN than its usual form) and solid Br₂ (space group Cmce).", "Magnetism: undecided, since the lowest states are too close to rank with confidence. One has opposed spins and no net moment, and the results here are for another, which is ferromagnetic, with a net moment of 5.00 μB per formula unit (μ₀M = 0.689 T). The moments within atomic spheres, whose radii are about 0.4 of each atom's shortest bond and so grow with it, are Mn 4.52, Br 0.09 μB.", "No state is clearly lower than this one, of those found from six collinear starts. On the structure relaxed from parallel spins, rougher runs with fewer k-points give the states these energies in meV per Mn, by the share of Mn–Mn pairs that are opposed: none at 3.87 Å, all at 6.51 Å and none at 6.70 Å, −3.1; 2/3 at 3.87 Å, none at 6.51 Å and 1/3 at 6.70 Å, −2.8; 2/3 at 3.87 Å, none at 6.51 Å and 2/3 at 6.70 Å, −1.8; parallel, 0. With each relaxed and with the full k-points, the best other state lies 0.9 meV per Mn lower. That is within these runs' error, and here parallel spins are shown. The list leaves out further states, from +7.9 up.", "Band gap (r²SCAN): 2.63 eV, from the top of the valence bands at A in the majority spin to the bottom of the conduction bands at M in the other. The least direct gap within one spin is 3.66 eV, at Γ."]}, "run_times": {"this_calculation": ["ABINIT, r²SCAN single point, 12 runs (spin-polarised): from 63 s (3 atoms, 75 k-points, light settings) to 18 min (6 atoms, 36 k-points, light settings) on 16 vCPUs (AMD EPYC), summing to 59 min.", "The learned potential PET-OMat, finite-difference Hessian to precondition DFT's relaxation, 5 runs: from 6 s (6 atoms) to 13 s (3 atoms) on 4 vCPUs, summing to 44 s.", "ABINIT, r²SCAN relaxation, 6 runs (spin-polarised): from 6.1 min (3 atoms, 75 k-points, 3 steps) to 44 min (3 atoms, 75 k-points, 8 steps) on 16 vCPUs (AMD EPYC), summing to 95 min.", "ABINIT, r²SCAN single point with band energies (3 atoms, 288 k-points, bands at 117 k-points, spin-polarised): 28 min on 16 vCPUs (AMD EPYC).", "Together these used 49 vCPU-hours."]}}